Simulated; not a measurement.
{"formula": "C12H18Co3N4O18", "space_group": "P-1", "property": "effective masses", "method": {"name": "r²SCAN+U+rVV10 without spin–orbit coupling or phonons, as the bare bands' conductivity masses, averaged over each edge's carriers at 300 K", "program": "The DFT code and BoltzTraP2 26.3.1"}, "notes": ["A carrier's mass is the harmonic mean over directions.", "The distance to the next band is the least at one k-point, among the states within 0.1 eV of the edge.", "A density-of-states mass is that of one band with both spins which would hold as many carriers.", "The moments are held in their order, which a real crystal may have lost at 300 K. Another order, even of nearly the same energy, can halve or double a heavy mass.", "Values are capped at 50 mₑ. A heavier mass is only rough, and the interpolation's noise can make it far too light.", "These masses can depend strongly on the U, and with the same U two codes differed by a quarter in one of our tests. Real carriers in such a crystal may hop as small polarons, which are left out.", "Coordinates of k are in the reciprocal axes of the conventional cell.", "The remaining notes are on the crystal's structure and ground state.", "In our tests on oxides, the gap in r²SCAN with a U missed measured ones by 0.5 eV on average, and was about as often too wide as too narrow.", "r²SCAN+U+rVV10 can choose the wrong magnetic order, or give one to a crystal that really has none."], "caution": "Some of these results are doubtful; see the notes after them.", "structure": {"cell": {"a": 7.289, "b": 8.883, "c": 9.07, "alpha": 113.23, "beta": 109.11, "gamma": 96.97}, "sites": [["N", "2i", 0.0858, 0.1799, 0.2623], ["N", "2i", 0.097, 0.2762, 0.5493], ["H", "2i", 0.2212, 0.6621, 0.2254], ["H", "2i", 0.2127, 0.8136, 0.176], ["H", "2i", 0.3071, 0.8618, 0.9888], ["H", "2i", 0.326, 0.6027, 0.5109], ["H", "2i", 0.3898, 1.0126, 0.1915], ["H", "2i", 0.3067, 0.9446, 0.6341], ["H", "2i", 0.3868, 0.8767, 0.4916], ["H", "2i", 0.486, 0.2739, 0.9601], ["H", "2i", 0.5187, 0.3775, 0.8609], ["Co", "1a", 0, 0, 0], ["Co", "2i", 0.1135, 0.2511, 0.7758], ["C", "2i", 0.0323, 0.15, 0.381], ["C", "2i", 0.1903, 0.3374, 0.3088], ["C", "2i", 0.1955, 0.4336, 0.591], ["C", "2i", 0.2333, 0.3608, 0.1663], ["C", "2i", 0.2404, 0.5669, 0.7752], ["C", "2i", 0.2477, 0.4734, 0.4741], ["O", "2i", 0.0842, 0.9926, 0.6655], ["O", "2i", 0.1554, 0.2305, 0.015], ["O", "2i", 0.1822, 0.7687, 0.2516], ["O", "2i", 0.1696, 0.517, 0.8633], ["O", "2i", 0.2679, 0.9374, 0.081], ["O", "2i", 0.344, 0.7162, 0.8283], ["O", "2i", 0.3373, 0.5032, 0.2043], ["O", "2i", 0.4174, 0.9013, 0.6127], ["O", "2i", 0.4228, 0.2849, 0.8536]], "relaxed_in": "r²SCAN+U+rVV10 (U = 2.3 eV on Co)", "starting_structure": "a measured one from the Crystallography Open Database"}, "values": {"electron_mass_mₑ": 8.7, "electron_masses_by_direction_mₑ": {"at 9° from [111]": 4.2, "at 9° from [1−1−1]": 9.8, "at 8° from [01−1]": "over 50"}, "electron_density_of_states_mass_mₑ": 8.3, "effective_density_of_conduction_states_at_300_K_per_cm3": 6e+20, "conduction_bottom_at": "zone-boundary point k = (0, 0.5, 0)", "distance_to_the_next_conduction_band_of_its_spin_eV": 0.08, "distance_to_the_conduction_bottom_of_the_other_spin_eV": 0.01, "hole_mass_mₑ": 12, "hole_masses_by_direction_mₑ": {"at 8° from [01−1]": 5.8, "at 10° from [011]": 15, "at 13° from the normal to the bc plane": "over 50"}, "hole_density_of_states_mass_mₑ": 7.0, "effective_density_of_valence_states_at_300_K_per_cm3": 4.7e+20, "valence_top_at": "zone-boundary point k = (0.5, 0.5, −0.5)", "distance_to_the_next_valence_band_of_its_spin_eV": 0.05, "distance_to_the_valence_top_of_the_other_spin_eV": 0.18}, "ground_state": {"method": "r²SCAN+U+rVV10", "program": "dft", "energy_above_hull_meV_per_atom": 107, "magnetic_order": "ferrimagnetic", "kind_of_order_is_decided_in_this_method": false}, "notes_on_the_results": {"notes": ["Electrons, whose edge lies at the zone-boundary point k = (0, 0.5, 0): 4.15 mₑ at 9° from [111], 9.76 at 9° from [1−1−1] and 300 at 8° from [01−1], with a harmonic mean of 8.66. Their density-of-states mass, that of one band with both spins which would hold as many carriers as all their valleys do, is 8.32 mₑ. At the edge's own wavevector, the next band of its spin lies 0.30 eV higher. Among the states within 0.1 eV of the edge, that vertical distance falls to about 0.08 eV. The other spin's edge lies about 0.01 eV higher.", "Holes, whose edge lies at the zone-boundary point k = (0.5, 0.5, −0.5): 5.83 mₑ at 8° from [01−1], 15.1 at 10° from [011] and 54 at 13° from the normal to the bc plane, with a harmonic mean of 11.7. Their density-of-states mass, that of one band with both spins which would hold as many carriers as all their valleys do, is 7.03 mₑ. At the edge's own wavevector, the next band of its spin lies 0.24 eV lower. Among the states within 0.1 eV of the edge, that vertical distance falls to about 0.05 eV. The other spin's edge lies about 0.18 eV lower.", "The remaining notes are on the crystal's structure and ground state.", "The magnetic order is undecided, since the lowest states are too close to rank with confidence."], "on_the_method": {"known_error": "We have no test on magnets or on bands as narrow as its electrons' and holes', whose masses depend strongly on the functional and the U, and whose real carriers often hop as small polarons."}}, "run_times": {"this_property": ["r²SCAN+U+rVV10 single point with band energies, 6 runs (55 atoms, 96 k-points, spin-polarised): from 85 s (bands at 1 k-point) to 5.4 min (bands at 320 k-points) on 16 vCPUs, summing to 18 min.", "BoltzTraP2, band interpolation and Boltzmann transport (55 atoms, 13 bands, 346 irreducible k-points): 8 s on 4 vCPUs (AMD EPYC).", "Together these used 4.7 vCPU-hours."]}}